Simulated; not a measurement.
{"material": "amorphous Ti₆₁Si₂₇P₁₂", "family": "amorphous metals", "design": {"base": "Ti", "second": "P", "second_percent": 12, "third": "Si", "third_percent": 27, "fourth": null, "fourth_percent": 0}, "nominal_atomic_percent": {"P": 12.0, "Si": 27.0, "Ti": 61.0}, "method": "One cell of this glass, which learned potentials quenched from the melt and DFT then relaxed. One cell's values scatter about the glass's. So fast a quench leaves more disorder than a real glass has, and the composition may really crystallise or unmix. VASP then calculated the cells in r²SCAN at one k-point, without spin. A cell counts as relaxed if no force is over 0.15 eV/Å. For the moduli, our DFT code relaxed the atoms of this cell further, to a tolerance of 0.01 eV/Å, in r²SCAN at one k-point, at VASP's volume and with spin treated as in VASP. No atom moved by more than 0.02 Å. Our DFT code then relaxed the atoms again under each of six strains, at ±1%. A cell gives no moduli if an atom then moves by over 0.15 Å. One k-point is coarse for a metal, so a finer mesh could move the moduli either way. The moduli are Voigt's averages, an upper bound. Neighbours are counted within the mean of their solid-angle shells (but within 0.4 Å of the sum of their covalent radii for a pair of B or P with B, Si, P or Ge), and their means are over the atoms. The mean bond length averages each kind of bond's median. The formation energy is from the elements' crystals and molecules, whose runs had their own cutoff and k-meshes, with no correction.", "check_against_measurements": {"summary": "Against measurements on amorphous metals, this method's mean error, and its root-mean-square error in a change, were: density 3% high and 9% (31 cases); Young's modulus 9% low and 17% (58 cases, and 2 with no value). Over amorphous materials of all sorts, they were 1% high and 2% for 50 bond lengths, and 1% high and 13% for 53 coordination numbers. No formation energy or thermal conductivity was compared. Magnetisations were compared almost only for alloys rich in Fe, Co and Ni. The spins start parallel, so a dilute alloy can keep a moment here and really be no ferromagnet, as Co₄₅Y₅₅ did, with 0.12 T. Moduli for which DFT relaxed the atoms under strain, as here, weren't compared with measurements. In those that were, a learned potential proposed how the atoms shift, which relaxes them less fully, and so gives stiffer values. So this record's method is probably further below measured moduli, on average, than that comparison shows.", "properties": {"density": {"bar": "missed, with an error in a change of 9%, against a bar of 5.5% and 80% for predicting no change", "least_change_taken_as_resolved": "10%"}, "Young's modulus": {"bar": "unchecked", "least_change_taken_as_resolved": "22%"}}}, "atoms_in_the_cell": {"P": 12, "Si": 27, "Ti": 61}, "density_g_per_cm3": 4.371, "youngs_modulus_gpa": 144.695, "mean_coordination": 11.52, "mean_bond_length_angstrom": 2.787, "formation_energy_ev_per_atom": -0.679, "bulk_modulus_gpa": 135.547, "shear_modulus_gpa": 54.722, "failures": [], "structure_from_the_learned_potential": {"cubic_cell_side_angstrom": 11.563, "positions_angstrom": {"P": [[5.92, 3.594, 4.931], [1.243, 4.946, 0.922], [3.141, 8.147, 2.15], [0.978, 4.233, 4.318], [6.71, 6.923, 6.201], [8.878, 5.169, 3.594], [5.988, 9.348, 9.659], [4.311, 6.254, 10.591], [9.103, 0.523, 9.968], [1.534, 0.808, 10.275], [6.668, 5.081, 1.346], [3.649, 10.846, 0.44]], "Si": [[2.281, 8.943, 6.438], [6.91, 4.387, 8.19], [4.501, 7.696, 6.914], [1.778, 10.984, 3.41], [3.366, 1.405, 3.439], [5.287, 10.292, 5.325], [7.91, 2.312, 5.398], [9.147, 9.712, 5.506], [10.426, 5.978, 6.619], [3.012, 2.56, 11.296], [5.679, 8.312, 2.128], [10.441, 1.446, 6.207], [8.761, 6.799, 10.214], [1.306, 1.307, 6.653], [10.836, 9.148, 8.855], [8.221, 8.892, 1.268], [3.627, 0.874, 7.558], [6.984, 0.47, 2.277], [7.294, 0.123, 6.247], [2.306, 4.922, 7.769], [1.325, 8.975, 10.148], [11.225, 11.308, 2.56], [0.073, 3.948, 9.349], [10.328, 1.942, 2.098], [6.185, 2.489, 9.514], [3.894, 5.226, 4.077], [11.36, 7.243, 1.871]], "Ti": [[8.054, 4.818, 5.967], [6.295, 6.875, 8.811], [0.503, 2.734, 0.021], [10.518, 8.351, 11.392], [7.218, 1.432, 11.421], [11.221, 10.972, 10.701], [7.969, 3.065, 2.29], [8.884, 6.371, 1.485], [9.4, 4.826, 8.622], [2.859, 7.291, 8.732], [6.169, 10.354, 0.444], [6.832, 0.013, 8.831], [2.013, 6.325, 5.757], [4.736, 1.298, 1.256], [7.665, 4.474, 10.72], [6.446, 5.858, 3.72], [4.397, 7.836, 4.387], [4.224, 0.687, 10.028], [10.093, 9.116, 3.161], [8.476, 2.225, 8.082], [11.033, 6.274, 4.212], [0.082, 10.831, 5.388], [1.312, 9.554, 1.212], [5.769, 1.164, 4.352], [8.929, 7.703, 7.702], [6.856, 9.225, 7.07], [1.398, 8.572, 3.989], [5.233, 3.456, 2.655], [3.025, 11.307, 5.458], [9.146, 0.48, 4.057], [4.241, 10.435, 2.846], [4.322, 9.981, 7.86], [3.143, 3.046, 5.61], [0.212, 3.712, 6.71], [10.824, 5.483, 11.202], [2.286, 4.82, 10.38], [2.21, 2.578, 8.748], [8.42, 9.589, 10.114], [7.215, 9.844, 3.661], [2.586, 3.473, 2.204], [9.539, 10.988, 7.689], [10.072, 3.302, 4.54], [10.92, 4.389, 2.237], [6.535, 7.293, 11.549], [4.354, 6.073, 1.601], [1.879, 6.166, 2.925], [9.089, 11.288, 1.054], [0.184, 6.599, 8.823], [5.109, 3.82, 11.496], [0.747, 1.751, 4.074], [1.872, 7.109, 0.082], [11.166, 1.537, 8.745], [11.287, 8.377, 6.35], [1.539, 10.806, 8.258], [9.644, 2.762, 11.153], [1.895, 0.735, 1.265], [8.603, 7.382, 4.773], [5.752, 2.256, 7.031], [4.062, 8.652, 11.26], [4.515, 4.337, 8.94], [4.891, 5.26, 6.476]]}}, "structure_relaxed_by_dft": {"cubic_cell_side_angstrom": 11.544, "positions_angstrom": {"P": [[5.885, 3.596, 4.885], [1.223, 4.908, 0.906], [3.119, 8.143, 2.183], [0.996, 4.194, 4.299], [6.73, 6.901, 6.195], [8.843, 5.141, 3.542], [5.926, 9.39, 9.662], [4.265, 6.307, 10.594], [9.079, 0.537, 9.957], [1.564, 0.747, 10.259], [6.651, 5.129, 1.297], [3.538, 10.887, 0.448]], "Si": [[2.253, 8.874, 6.432], [6.933, 4.438, 8.159], [4.503, 7.627, 6.906], [1.772, 10.944, 3.454], [3.339, 1.388, 3.464], [5.345, 10.29, 5.316], [7.906, 2.295, 5.385], [9.131, 9.712, 5.494], [10.396, 5.905, 6.583], [3.004, 2.542, 11.334], [5.604, 8.323, 2.118], [10.423, 1.438, 6.196], [8.743, 6.807, 10.151], [1.356, 1.3, 6.665], [10.811, 9.127, 8.81], [8.222, 8.938, 1.215], [3.754, 0.846, 7.544], [7.031, 0.466, 2.291], [7.25, 0.162, 6.27], [2.347, 4.887, 7.753], [1.308, 8.954, 10.11], [11.188, 11.233, 2.67], [0.108, 3.904, 9.31], [10.416, 1.902, 2.09], [6.18, 2.509, 9.486], [3.894, 5.228, 4.085], [11.338, 7.195, 1.856]], "Ti": [[8.015, 4.796, 5.917], [6.231, 6.936, 8.819], [0.514, 2.686, 11.489], [10.489, 8.356, 11.371], [7.186, 1.457, 11.421], [11.177, 10.945, 10.636], [7.961, 3.052, 2.209], [8.863, 6.404, 1.473], [9.419, 4.786, 8.616], [2.844, 7.307, 8.723], [6.109, 10.388, 0.448], [6.827, 0.052, 8.84], [2.005, 6.275, 5.745], [4.732, 1.284, 1.303], [7.654, 4.49, 10.683], [6.429, 5.863, 3.68], [4.346, 7.854, 4.418], [4.279, 0.707, 10.018], [10.026, 9.065, 3.146], [8.463, 2.256, 8.061], [11.015, 6.211, 4.176], [0.09, 10.795, 5.49], [1.255, 9.555, 1.246], [5.764, 1.15, 4.336], [8.911, 7.692, 7.639], [6.877, 9.22, 7.075], [1.325, 8.542, 4.009], [5.232, 3.488, 2.61], [3.029, 11.224, 5.481], [9.108, 0.491, 4.059], [4.206, 10.463, 2.84], [4.31, 9.886, 7.794], [3.143, 3.042, 5.608], [0.269, 3.69, 6.692], [10.805, 5.47, 11.146], [2.299, 4.805, 10.356], [2.286, 2.535, 8.762], [8.375, 9.562, 10.077], [7.225, 9.742, 3.601], [2.586, 3.468, 2.244], [9.471, 10.957, 7.667], [10.042, 3.3, 4.537], [10.877, 4.379, 2.219], [6.553, 7.331, 11.526], [4.333, 6.061, 1.616], [1.864, 6.157, 2.936], [9.153, 11.323, 1.045], [0.216, 6.555, 8.803], [5.087, 3.828, 11.442], [0.735, 1.706, 4.133], [1.882, 7.113, 0.097], [11.177, 1.473, 8.684], [11.22, 8.311, 6.295], [1.58, 10.775, 8.257], [9.616, 2.777, 11.082], [1.75, 0.783, 1.376], [8.648, 7.359, 4.782], [5.774, 2.369, 7.017], [4.028, 8.683, 11.313], [4.577, 4.409, 8.95], [4.887, 5.224, 6.475]]}}, "run_times": ["tight r²SCAN relaxation in our DFT code, 6 runs (100 atoms): 16 to 43 s each on 16 vCPUs (AMD EPYC).", "r²SCAN relaxations in our DFT code at a strain of each sign, 24 runs (100 atoms): 41 to 127 s each on 16 vCPUs (AMD EPYC, Intel Xeon)."]}